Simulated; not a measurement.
{"formula": "ZrFeNi4", "space_group": "F-43m", "property": "magnetic moments under pressure", "method": {"name": "r²SCAN, from cells of slightly less and more volume with the shape and atoms relaxed, at 0 K", "program": "dft", "known_error": "In our tests of r²SCAN on three strongly magnetic metals, the net moment's fall with pressure was within 12% of the measured one in two of them, but three times too small in YFe₂, and in 29 crystals whose d ln m/d ln V was 1 or more, another meta-GGA found no magnetic order in half, and typically differed by a factor of two in the rest."}, "notes": ["The remaining notes are on the crystal's structure and ground state.", "r²SCAN puts the magnetic metals Cr, Fe and Co too low in energy beside many of their compounds, so one that has been made can seem unstable, most of all where that element is among its competing phases.", "r²SCAN can give a metal moments that are too large, or that the real one lacks, and can choose the wrong order."], "caution": "Some of these results are doubtful; see the notes after them.", "structure": {"cell": {"a": 6.702}, "sites": [["Zr", "4a", 0, 0, 0], ["Fe", "4c", 0.25, 0.25, 0.25], ["Ni", "16e", 0.6239, 0.6239, 0.6239]], "relaxed_in": "r²SCAN", "starting_structure": "a calculated one from the Alexandria database"}, "values": {"log_moment_slope_with_log_volume": 0.6, "hydrostatic_bulk_modulus_GPa": 191}, "ground_state": {"method": "r²SCAN", "program": "dft", "energy_above_hull_meV_per_atom": 65, "magnetic_order": "ferromagnetic"}, "notes_on_the_results": {"notes": ["With 2% less and more volume (steps of 0.02 in ln V), and the shape and atoms relaxed, in the same magnetic order, the pressure changes by +4.00 and −3.65 GPa, which is a bulk modulus of 191 GPa.", "The integral of the spin density's size, which is 0.99 μB per atom, changes by −1.19% when squeezed and by +1.20% when stretched, so d ln m/d ln V is 0.60. The net moment changes by −0.021 and +0.020 μB per formula unit.", "Its elastic constants didn't settle whether the structure is mechanically stable, and these results are for it with its symmetry kept."]}, "run_times": {"this_property": ["r²SCAN relaxation in a fixed cell, 3 runs (6 atoms, 11×11×11 k-mesh, spin-polarised): from 9 s (1 step) to 25 s (3 steps) on 16 vCPUs, summing to 48 s."]}}